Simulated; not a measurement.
{"formula": "CuGaO2", "space_group": "R-3m", "property": "point defect", "of": {"defect": "interstitial Cu"}, "method": {"name": "DD-RSH-CAM supercell at one k-point, with the atoms held where r²SCAN left them after a search in PBEsol, and corrected for its size", "program": "VASP 6.6.1, with our DFT code for the band gap and the permittivities, and pydefect 0.10.1 for the correction", "known_error": "This sort of defect wasn't checked systematically, but donors' levels deeper than 0.1 eV were 0.4 eV from measured ones on average, and anion vacancies' 0.2 eV."}, "notes": ["Charges from +3 to −1 were calculated, in a supercell of 80 atoms whose images lie 10.3 Å apart. There, at one mean-value k-point, away from Γ, VASP relaxed nine defect structures with PBEsol, and then, with r²SCAN, the best at each charge that the defect held. A relaxation stops, often at its first step in the second functional, once it is predicted to gain under 4 meV more in the first or 8 meV in the second, and that gain is counted. One that runs out of steps may have up to 50 meV left. The size correction (after Kumagai and Oba) uses a static permittivity of 6.9 to 11.3 by axis.", "Only its likeliest places were calculated, so a lower one may have been missed.", "The remaining notes are on the crystal's structure and ground state.", "r²SCAN puts Cu's and Ag's filled d levels too high, so such a compound's gap is typically 0.8 to 1.5 eV too narrow, and can close."], "caution": "Some of these results are doubtful; see the notes after them.", "values": {"stable_charges": null, "transition_levels": null}, "structure": {"cell": {"a": 2.966, "c": 17.149}, "sites": [["Cu", "3a", 0, 0, 0], ["Ga", "3b", 0, 0, 0.5], ["O", "6c", 0, 0, 0.1079]], "relaxed_in": "r²SCAN", "starting_structure": "a calculated one from the Materials Project"}, "ground_state": {"method": "r²SCAN", "program": "our DFT code", "energy_above_hull_meV_per_atom": 0, "magnetic_order": "none"}, "notes_on_the_results": {"notes": ["VASP then ran DD-RSH-CAM on three of the defect's structures and on the perfect cell, with the atoms held. Those are the states that were stable in r²SCAN or might become so, and the hybrid hasn't tested any other charge. The valence-band top is the perfect cell's highest level, moved by r²SCAN's step from its k-point to the true top, and the gap of 3.2 eV is DD-RSH-CAM's by our DFT code. DD-RSH-CAM's share of exact exchange falls from 100% at short range to 18% at long range, which is the inverse of the crystal's electronic permittivity, and is half way between at 0.3 Å. In our tests DD-RSH-CAM gives Cu₂O its measured gap, but makes those of CuCl, CuBr and CuI 0.5 to 0.8 eV too wide.", "Its levels in DD-RSH-CAM aren't settled, since at a charge of 0 a carrier has a wide orbital, which in so small a cell gains up to 0.3 eV too much by exchange with itself.", "Counting from the valence-band top, the study from r²SCAN's energies, in HSE06's gap of 2.5 eV, has (+1/0) shallow, about 0.072 eV from the conduction-band bottom by a hydrogen-like model.", "These further numbers aren't settled. By DD-RSH-CAM's own states, at +1, 0 and −1, (+1/0) lies 0.33 eV below the conduction-band bottom. The energy of so spread an electron depends on the cell. At its one k-point, the perfect crystal's lowest empty level lies 0.54 eV above the conduction-band bottom, and the electron gains up to 0.34 eV by exchange with itself."]}, "run_times": {"this_property": ["Our DFT code, r²SCAN DFPT permittivity and Born charges with their ground state (4 atoms, 432 k-points, further k-points of its own for the field's response): 43 s on 4 vCPUs (AMD EPYC 7R43).", "Our DFT code, RPA@r²SCAN dielectric matrix at one q-point with its ground state (4 atoms, 16 k-points, 391 empty bands, 150 eV screening cutoff): 3 s on 4 vCPUs (AMD EPYC).", "Our DFT code, DD-RSH-CAM single point (4 atoms, 432 k-points): 26 s on 16 vCPUs (AMD EPYC).", "Our DFT code, DD-RSH-CAM's screened stand-in single point with band energies (4 atoms, 432 k-points, bands at 2 k-points): 34 s on 16 vCPUs (AMD EPYC).", "Our DFT code, r²SCAN single point (4 atoms, 256 k-points): 2 s on 4 vCPUs (AMD EPYC).", "Our DFT code, HSE06 single point with band energies (4 atoms, 432 k-points, bands at 2 k-points): 19 s on 16 vCPUs (AMD EPYC).", "Our DFT code, r²SCAN single point with band energies (4 atoms, 400 k-points, bands at 4 k-points): 3 s on 4 vCPUs (AMD EPYC).", "Our DFT code, r²SCAN DFPT Γ-point phonons, permittivity and Born charges with their ground state (4 atoms, 432 k-points, further k-points of its own for the field's response): 21 s on 4 vCPUs (AMD EPYC).", "pydefect, finite-size charge corrections, 12 runs: 2 to 3 s each on 4 vCPUs, summing to 32 s.", "Its runs, timed or not, include those on the perfect crystal, and the semilocal search for the defect's structures."]}}